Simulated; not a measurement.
{"formula": "Tl2NbBr6", "space_group": "P2_1/c", "property": "a calculation that gave no result", "of": {"calculation": "magnetocrystalline anisotropy", "settings": {"functional": "r2SCAN", "self-consistent": false}}, "method": {"name": "magnetocrystalline anisotropy, for the crystal as relaxed in r²SCAN+rVV10", "program": "dft"}, "notes": ["The remaining notes are on the crystal's structure and ground state.", "Without a U, the gap in r²SCAN+rVV10 of a compound with moments on an open d shell can be several times too narrow.", "r²SCAN+rVV10 can choose the wrong magnetic order, or give one to a crystal that really has none."], "structure": {"cell": {"a": 7.153, "b": 7.178, "c": 12.821, "beta": 122.63}, "sites": [["Tl", "4e", 0.2724, 0.0453, 0.7569], ["Nb", "2a", 0, 0, 0], ["Br", "4e", 0.1943, -0.0054, 0.2397], ["Br", "4e", 0.2142, 0.7085, 0.0142], ["Br", "4e", 0.3169, 0.2041, 0.0212]], "relaxed_in": "r²SCAN+rVV10", "starting_structure": "a calculated one from the Alexandria database"}, "ground_state": {"method": "r²SCAN+rVV10", "program": "dft", "energy_above_hull_meV_per_atom": 0, "magnetic_order": "ferromagnetic"}, "notes_on_the_results": {"notes": ["The anisotropy is not settled, since second variation couldn't be solved, and self-consistent runs alone aren't made for an order of so low a symmetry. The finest k-mesh has 36 points, with a smearing of 0.05 eV."]}, "run_times": {"this_calculation": ["r²SCAN single point with force-theorem magnetic anisotropy, stopped by an error (18 atoms, 36 k-points, spin-polarised): 62 s on 16 vCPUs (Intel Xeon).", "r²SCAN single point (18 atoms, 36 k-points, spin-polarised): 30 s on 16 vCPUs (Intel Xeon).", "pymatgen, Ewald sums of magnetic dipoles: 1 s on 4 vCPUs (AMD EPYC).", "Together these used 25 vCPU-minutes."]}}